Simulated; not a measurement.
{"formula": "Sc3Cu", "space_group": "Immm", "property": "relaxed structure and formation energy", "method": {"name": "r²SCAN", "program": "dft", "known_error": "On alloys and other crystals with few anions or none in our tests, it missed measured formation enthalpies by 0.05 eV per atom and volumes by 1.5% on average. Its competing phases and elements may have used any of our builds. Put on one zero, their energies agreed within 0.13 meV per atom in nine of ten, but about one magnetic run in fifty ended in another state."}, "notes": ["A learned potential took the relaxation's first steps, and DFT finished it. No distortion of lower symmetry was looked for, except any that an order of spins or orbitals brings, so the crystal may be unstable against one.", "The hull is built from a list of measured and predicted phases of these elements, in the same method. Most of those were relaxed by a learned potential and then loosely by DFT, which in a few left the potential's cell as it was.", "In our tests the cohesive energies of 22 transition metals missed by 0.4 eV per atom on average, and a compound carries its elements' errors in proportion.", "The states at the Fermi level are averaged over about 0.1 eV.", "A label such as Sc1 counts that element's sites, in the structure's order.", "The formation energy is relative to hcp Sc (ferromagnetic in r²SCAN, unlike the real metal; the moments lower that metal by about 40 meV per Sc atom) and fcc Cu."], "values": {"formation_energy_eV_per_atom": -0.082, "energy_above_hull_meV_per_atom": 72, "cohesive_energy_eV_per_atom": 4.08, "band_gap_eV": 0.0, "states_at_fermi_level_per_eV_per_atom": 0.92, "unenhanced_sommerfeld_coefficient_mJ_per_K2_per_mol_of_atoms": 2.17, "density_g_per_cm3": 3.96, "volume_Å3_per_atom": 20.81, "magnetic_order": "none", "dimensions_of_bonding": 3, "is_polar": false, "nearest_neighbours_Å": {"Sc–Cu": 2.71}, "neighbours": {"Sc1": "4 Cu at 2.94 Å and 10 Sc (4 at 3.21, 2 at 3.38 and 4 at 3.43 Å)", "Sc2": "2 Cu at 2.71 Å (77° apart) and 10 Sc at 3.07 to 3.43 Å", "Cu": "8 Sc (4 at 2.71 and 4 at 2.94 Å)"}, "shortest_distances_of_other_pairs_Å": {"Cu–Cu": 3.38}, "lowest_mixture_of_other_formulas": [{"formula": "Sc2Cu", "space_group": "Pnma", "share_of_atoms": 0.75, "formation_energy_eV_per_atom": -0.205, "structure_is_by_analogy": true}, {"formula": "Sc", "share_of_atoms": 0.25}], "energy_above_that_mixture_meV_per_atom": 72}, "structure": {"cell": {"a": 3.375, "b": 4.824, "c": 10.222}, "sites": [["Sc", "2a", 0, 0, 0], ["Sc", "4j", 0.5, 0, 0.2923], ["Cu", "2c", 0.5, 0.5, 0]], "relaxed_in": "r²SCAN", "before_relaxation": {"source": "a calculated one from the Alexandria database", "space_group": "Immm", "cell": {"a": 3.374, "b": 4.838, "c": 10.252}, "sites": [["Sc", "2a", 0, 0, 0], ["Sc", "4j", 0.5, 0, 0.2891], ["Cu", "2c", 0.5, 0.5, 0]]}}, "notes_on_the_results": {"notes": ["Another structure of this formula, one from Alexandria in space group Pnma, lies 52 meV per atom below the crystal. That structure has a formation energy of −0.134 eV per atom and 20.9 Å³ per atom, and is listed with 16 atoms in its primitive cell. On its own mesh of k-points, that structure's gap is zero in r²SCAN.", "No lower state came from starting with parallel or opposed spins."]}, "run_times": {"relaxation_and_ground_state": ["The learned potential PET-MAD, first guess at the structure, which DFT may not use (4 atoms): 12 s on 4 vCPUs (AMD EPYC).", "r²SCAN single point, 14 runs: from 9 s (4 atoms, 120 k-points, spin-polarised) to 34 s (8 atoms, 270 k-points, spin-polarised, light settings) on 4 vCPUs (Intel Xeon), summing to 4.8 min.", "r²SCAN single point, 2 runs (8 atoms, 288 k-points, spin-polarised, light settings): 10 to 12 s each on 16 vCPUs (Intel Xeon).", "r²SCAN relaxation (4 atoms, 480 k-points, 5 steps): 19 s on 4 vCPUs (Intel Xeon).", "r²SCAN relaxation (4 atoms, 2,560 k-points, 5 steps): 8 s on 16 vCPUs (AMD EPYC).", "r²SCAN single point with band energies (4 atoms, 540 k-points, bands at 408 k-points): 15 s on 4 vCPUs (Intel Xeon).", "Together these used 30 vCPU-minutes."]}}